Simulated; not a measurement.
{"formula": "RbTlHgTe2", "space_group": "P2/c", "property": "Bader charges", "method": {"name": "r²SCAN+rVV10, with Bader's analysis of the density", "program": "our DFT code", "known_error": "In our tests on over 100 crystals, our DFT code's and VASP's mean charges of an element differed by 0.01 e in the median, and by about 0.3 e at most, in perchlorates, where our DFT code's match a calculation with all the electrons."}, "notes": ["A Bader charge is not an oxidation state: in a salt it's usually smaller, and in an alloy it also counts how the atoms share the space.", "Our own script averages the atoms' charges, and gives any maximum of the density on a bond between two like atoms of a non-metal or metalloid to those atoms.", "The values leave out spin–orbit coupling.", "The remaining notes are on the crystal's structure and ground state.", "Without spin–orbit coupling, a narrow gap in r²SCAN+rVV10 of a compound of Sb, Te, Hg or Tl can be too wide as well as too narrow."], "values": {"mean_charges_e": {"Rb": 0.81, "Tl": 0.35, "Hg": 0.09, "Te": -0.62}, "mean_basin_volumes_Å3": {"Rb": 31.3, "Tl": 32.7, "Hg": 28.6, "Te": 48.8}}, "structure": {"cell": {"a": 8.044, "b": 6.316, "c": 7.537, "beta": 96.51}, "sites": [["Rb", "2e", 0, 0.2381, 0.25], ["Tl", "2f", 0.5, 0.071, 0.25], ["Hg", "2b", 0.5, 0.5, 0], ["Te", "4g", 0.2415, 0.2759, 0.8452]], "relaxed_in": "r²SCAN+rVV10", "starting_structure": "a calculated one from the Alexandria database"}, "ground_state": {"method": "r²SCAN+rVV10", "program": "our DFT code", "energy_above_hull_meV_per_atom": 61, "magnetic_order": "none"}, "run_times": {"this_property": ["Our DFT code, r²SCAN+rVV10 single point with Bader charges (10 atoms, 120 k-points): 16 s on 16 vCPUs (Intel Xeon)."]}}